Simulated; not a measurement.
{"formula": "Sr2PdScO6", "space_group": "P2_1/c", "property": "magnetic ground state among collinear orders", "method": {"name": "r²SCAN", "program": "dft", "known_error": "On oxides and halides that come out as metals without a U in our tests, it told rightly whether a magnet has a net moment or is an antiferromagnet in 25 of 44, and gave moments to 32 of 38 that have no magnetic order. Its competing phases and elements may have used one too. Put on one zero, their energies agreed within 0.13 meV per atom in nine of ten, but about one magnetic run in fifty ended in another state."}, "notes": ["The moments are spins alone, and a site's is that within a sphere whose radius is about 0.4 of its atom's shortest bond.", "A label such as O1 counts that element's sites, in the structure's order.", "Without a U, r²SCAN can turn an insulating oxide or halide with moments into a metal.", "r²SCAN can give a metal moments that are too large, or that the real one lacks, and can choose the wrong order."], "caution": "Some of these results are doubtful; see the notes after them.", "structure": {"cell": {"a": 5.65, "b": 5.626, "c": 9.758, "beta": 125.28}, "sites": [["Sr", "4e", 0.2469, 0.0176, 0.7497], ["Pd", "2a", 0, 0, 0], ["Sc", "2d", 0.5, 0, 0.5], ["O", "4e", 0.1932, 0.2314, 0.4741], ["O", "4e", 0.2412, 0.7203, 0.4738], ["O", "4e", 0.294, 0.0049, 0.2439]], "relaxed_in": "r²SCAN", "starting_structure": "a calculated one from the Alexandria database"}, "values": {"magnetic_order": "ferromagnetic", "kind_of_order_is_decided_in_this_method": true, "net_moment_μB_per_formula_unit": 1.0, "magnetisation_T": 0.092, "site_moments_μB": {"Pd": 0.3, "O1": 0.1, "O2": 0.1, "O3": 0.1}, "spin_polarisation_at_fermi_level_percent": -94, "whole_band_gap_of_the_insulating_spin_eV": 2.1, "list_of_orders": [{"order": "parallel spins", "energy_meV_per_magnetic_atom": 0}, {"order": "spins opposed in 1/4 of the Pd–Pd pairs at 5.64 Å", "energy_meV_per_magnetic_atom": 15.9}, {"order": "spins opposed in 1/3 of the Pd–Pd pairs at 5.64 Å", "energy_meV_per_magnetic_atom": 17.7}, {"order": "spins opposed in half of the Pd–Pd pairs at 5.64 Å (0.2 μB on Pd)", "energy_meV_per_magnetic_atom": 25}]}, "ground_state": {"method": "r²SCAN", "program": "dft", "energy_above_hull_meV_per_atom": 7}, "notes_on_the_results": {"notes": ["By their coarse meshes of k-points, the list's energies can be several meV off.", "The polarisation is averaged over about 0.1 eV, and is negative since it favours the minority spin.", "This is the lowest state found from ten collinear starts. The list's distances and energies, per Pd, are from rougher runs with fewer k-points, on the structure relaxed from parallel spins. With the full k-points, and relaxed only where that promised a gain, the best other state of short period lies 28 meV per Pd higher. An order that turns over less often, as with two layers up and two down, lies closer to parallel spins, at +15.4 meV per Pd with the full k-points, but isn't counted as the best other state. At least one more order whose period is longer than the shortest in its direction lies closer too, and isn't counted either. The list leaves out further states, from +27 up.", "It is a half-metal, with its gap in the majority spin. The polarisation's average reaches an edge of that gap, so the polarisation isn't a half-metal's 100% in the other spin, and the crystal may only be near one."]}}